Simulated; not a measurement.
{"formula": "Ce3Pd5Si", "space_group": "Imma", "property": "a calculation that gave no result", "of": {"calculation": "a calculation of field gradients", "settings": {"element": "Pd", "spin_orbit": false}}, "method": {"name": "a calculation of field gradients, for the crystal as relaxed in r²SCAN", "program": "dft"}, "notes": ["The remaining notes are on the crystal's structure and ground state.", "r²SCAN leaves the 4f electron of trivalent Ce at the Fermi level, which can make an insulator a metal. A partly filled 4f shell has several states in r²SCAN, and a calculation can end in one that is up to 0.1 eV per atom above the lowest.", "r²SCAN can give a metal moments that are too large, or that the real one lacks, and can choose the wrong order."], "caution": "The crystal's structure or ground state is in some doubt; see the notes after the results.", "structure": {"cell": {"a": 7.351, "b": 13.103, "c": 7.594}, "sites": [["Ce", "4e", 0, 0.25, 0.6281], ["Ce", "8h", 0, 0.0495, 0.272], ["Pd", "4c", 0.25, 0.25, 0.25], ["Pd", "16j", 0.1993, 0.1059, 0.9379], ["Si", "4e", 0, 0.25, 0.0339]], "relaxed_in": "r²SCAN", "starting_structure": "a measured one from the Crystallography Open Database"}, "ground_state": {"method": "r²SCAN", "program": "dft", "energy_above_hull_meV_per_atom": 0, "magnetic_order": "ferromagnetic", "kind_of_order_is_decided_in_this_method": false}, "notes_on_the_results": {"notes": ["It was stopped before it finished.", "The remaining notes are on the crystal's structure and ground state.", "The magnetic order is undecided, since an order that lay near or below parallel spins in rougher runs has no final run on this structure."]}, "run_times": {"this_calculation": ["r²SCAN single point with electric field gradients, with its SCF unconverged, 4 runs (36 atoms, spin-polarised): from 22 min (72 k-points) to 2.0 h (144 k-points) on 16 vCPUs (AMD EPYC), summing to 4.4 h.", "r²SCAN single point with electric field gradients (36 atoms, 72 k-points, spin-polarised): 98 min on 32 vCPUs (AMD EPYC).", "r²SCAN single point with electric field gradients, out of memory (36 atoms, 144 k-points, spin-polarised): 3 s on 32 vCPUs (AMD EPYC).", "Together these used 122 vCPU-hours."]}}